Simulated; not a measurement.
{"formula": "Ra3HgTa2O9", "space_group": "P-3m1", "property": "spin–orbit splittings at the band edges", "method": {"name": "r²SCAN with spin–orbit coupling", "program": "dft", "known_error": "In our tests on 11 semiconductors with no atom heavier than tellurium, r²SCAN's split-off energies were typically 5% under the measured ones (in Carrier and Wei, arXiv:cond-mat/0403409), while its gaps are usually too narrow, and its spin splittings have had only one test against measurement (Sakano et al., arXiv:1205.3005)."}, "notes": ["The bands, and so the gap, were made self-consistent with spin–orbit coupling, with no atom moved.", "The crystal has an inversion, which with time reversal keeps every level twofold, so no band's spins are split.", "The remaining notes are on the crystal's structure and ground state.", "Nearly all the compounds of Ra from which the hull is built are copies of like elements' compounds, so a missing competing phase is likelier than usual.", "In a wide-gap oxide of Ti, V, Nb, Ta, Mo or W, the gap in r²SCAN is typically 0 to 15% below the measured edge of absorption, by our tests."], "structure": {"cell": {"a": 5.981, "c": 7.423}, "sites": [["Ra", "1a", 0, 0, 0], ["Ra", "2d", "1/3", "2/3", 0.3379], ["Hg", "1b", 0, 0, 0.5], ["Ta", "2d", "1/3", "2/3", 0.8361], ["O", "3e", 0.5, 0, 0], ["O", "6i", 0.1795, 0.8205, 0.6923]], "relaxed_in": "r²SCAN", "starting_structure": "a guess, made by putting other elements into a known structure and scaling its cell"}, "values": {"r²SCAN_gap_without_the_coupling_eV": 3.56, "r²SCAN_gap_with_the_coupling_eV": 3.46, "valence_top_at": "A", "conduction_bottom_at": "K", "valence_spin_splitting_meV": 0, "valence_spin_splitting_coefficient_α_eV_Å": 0, "conduction_spin_splitting_meV": 0, "conduction_spin_splitting_coefficient_α_eV_Å": 0}, "ground_state": {"method": "r²SCAN", "program": "dft", "energy_above_hull_meV_per_atom": 0, "magnetic_order": "none"}, "notes_on_the_results": {"notes": ["Without the coupling, neither edge is a threefold level that lies clear of the other bands, so no split-off energy is given."]}, "run_times": {"this_property": ["r²SCAN+SOC single point with band energies (15 atoms, 36 k-points, with a search for the band edges over many further k-points): 4.2 min on 16 vCPUs (Intel Xeon)."]}}